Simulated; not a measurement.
{"formula": "TiRhPtAu", "space_group": "I-4m2", "property": "relaxed structure and formation energy", "method": {"name": "r²SCAN", "program": "dft", "known_error": "On alloys and other crystals with few anions or none in our tests, it missed measured formation enthalpies by 0.05 eV per atom and volumes by 1.5% on average. Its competing phases and elements may have used any of our builds. Put on one zero, their energies agreed within 0.13 meV per atom in nine of ten, but about one magnetic run in fifty ended in another state."}, "notes": ["A learned potential took the relaxation's first steps, and DFT finished it. No distortion of lower symmetry was looked for, except any that an order of spins or orbitals brings, so the crystal may be unstable against one.", "The values with spin–orbit coupling rest on a further run, with no atom moved. All the others leave it out.", "The hull is built from a list of measured and predicted phases of these elements, in the same method. Most of those were relaxed by a learned potential and then loosely by DFT, which in a few left the potential's cell as it was.", "In our tests the cohesive energies of 22 transition metals missed by 0.4 eV per atom on average, and a compound carries its elements' errors in proportion.", "The states at the Fermi level are averaged over about 0.1 eV.", "The formation energy is relative to ω-Ti (lower in r²SCAN than its usual form), fcc Rh, fcc Pt and fcc Au.", "Our list of phases has no other structure of this formula, so none was compared."], "values": {"formation_energy_eV_per_atom": -0.645, "energy_above_hull_meV_per_atom": 58, "cohesive_energy_eV_per_atom": 5.45, "band_gap_eV": 0.0, "states_at_fermi_level_per_eV_per_atom": 0.49, "unenhanced_sommerfeld_coefficient_mJ_per_K2_per_mol_of_atoms": 1.15, "density_g_per_cm3": 14.77, "volume_Å3_per_atom": 15.26, "magnetic_order": "none", "formation_energy_with_spin_orbit_eV_per_atom": -0.652, "band_gap_with_spin_orbit_eV": 0.0, "states_at_fermi_level_with_spin_orbit_per_eV_per_atom": 0.51, "dimensions_of_bonding": 3, "is_polar": false, "nearest_neighbours_Å": {"Rh–Au": 2.77, "Ti–Pt": 2.77, "Ti–Rh": 2.77}, "neighbours": {"Ti": "4 Rh at 2.77 Å, 4 Pt at 2.77 Å and 4 Au at 2.82 Å [cuboctahedron]", "Rh": "4 Ti at 2.77 Å, 4 Au at 2.77 Å and 4 Pt at 2.82 Å [cuboctahedron]", "Pt": "4 Ti at 2.77 Å, 4 Au at 2.77 Å and 4 Rh at 2.82 Å [cuboctahedron]", "Au": "4 Rh at 2.77 Å, 4 Pt at 2.77 Å and 4 Ti at 2.82 Å [cuboctahedron]"}, "shortest_distances_of_other_pairs_Å": {"Ti–Ti": 3.99, "Rh–Rh": 3.99, "Pt–Pt": 3.99, "Au–Au": 3.99}, "lowest_mixture_of_other_formulas": [{"formula": "Ti2Rh3Pt3", "space_group": "Pmmm", "share_of_atoms": 0.5, "formation_energy_eV_per_atom": -0.861, "structure_is_from": "Alexandria"}, {"formula": "TiRhAu2", "space_group": "P4/nmm", "share_of_atoms": 0.25, "formation_energy_eV_per_atom": -0.501, "structure_is_from": "Alexandria"}, {"formula": "TiPtAu", "space_group": "P4/nmm", "share_of_atoms": 0.188, "formation_energy_eV_per_atom": -0.781, "structure_is_by_analogy": true}, {"formula": "Au", "share_of_atoms": 0.062}], "energy_above_that_mixture_meV_per_atom": 58}, "structure": {"cell": {"a": 3.994, "c": 7.653}, "sites": [["Ti", "2a", 0, 0, 0], ["Rh", "2c", 0, 0.5, 0.25], ["Pt", "2d", 0, 0.5, 0.75], ["Au", "2b", 0, 0, 0.5]], "relaxed_in": "r²SCAN", "before_relaxation": {"source": "a calculated one from the Alexandria database", "space_group": "I-4m2", "cell": {"a": 4.028, "c": 7.71}, "sites": [["Ti", "2a", 0, 0, 0], ["Rh", "2c", 0, 0.5, 0.25], ["Pt", "2d", 0, 0.5, 0.75], ["Au", "2b", 0, 0, 0.5]]}}, "notes_on_the_results": {"notes": ["No lower state came from starting with parallel or opposed spins."]}, "run_times": {"relaxation_and_ground_state": ["The learned potential PET-MAD, first guess at the structure, which DFT may not use (4 atoms): 10 s on 4 vCPUs (Intel Xeon).", "r²SCAN single point, 8 runs: from 7 s (4 atoms, 128 k-points, spin-polarised) to 35 s (8 atoms, 300 k-points, spin-polarised, light settings) on 4 vCPUs (AMD EPYC), summing to 2.1 min.", "r²SCAN relaxation (4 atoms, 600 k-points, 5 steps): 10 s on 4 vCPUs (AMD EPYC).", "r²SCAN relaxation (4 atoms, 3,456 k-points, 5 steps): 19 s on 16 vCPUs (AMD EPYC).", "r²SCAN single point with band energies (4 atoms, 800 k-points, bands at 301 k-points): 18 s on 4 vCPUs (AMD EPYC).", "r²SCAN single point with density of states (4 atoms, 15×15×15 k-mesh): 27 s on 4 vCPUs (AMD EPYC).", "r²SCAN+SOC single point with density of states (4 atoms, 15×15×15 k-mesh): 31 s on 16 vCPUs (AMD EPYC).", "Together these used 26 vCPU-minutes."]}}